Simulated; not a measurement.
{"formula": "Sc3Ag3Ge2Si", "space_group": "P-62m", "property": "band gap", "method": {"name": "HSE06, without phonons or spin–orbit coupling", "program": "dft", "known_error": "In our tests HSE06 closed several narrow gaps, of up to 0.3 eV, and an optical one of 0.75 eV. A zero can also be false where the real crystal has a lower symmetry."}, "structure": {"cell": {"a": 6.852, "c": 4.002}, "sites": [["Sc", "3f", 0.4165, 0, 0], ["Ag", "3g", 0.752, 0, 0.5], ["Ge", "2d", "1/3", "2/3", 0.5], ["Si", "1a", 0, 0, 0]], "relaxed_in": "r²SCAN", "starting_structure": "a guess, made by putting other elements into another crystal's structure, and relaxing or resizing it with learned potentials"}, "values": {"band_gap_eV": 0.0}, "ground_state": {"method": "r²SCAN", "program": "dft", "energy_above_hull_meV_per_atom": 0, "band_gap_eV": 0.0, "magnetic_order": "none"}, "notes_on_the_results": {"notes": ["The valence and conduction bands overlap, by at least 0.29 eV."]}, "run_times": {"this_property": ["HSE06 single point with band energies (9 atoms, 112 k-points, bands at 6 k-points): 30 s on 16 vCPUs (AMD EPYC)."]}}